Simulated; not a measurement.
{"formula": "Ca8Mg2Cu", "space_group": "C2/m", "property": "orbital make-up of the electronic states", "method": {"name": "r²SCAN, with Löwdin's projections of the states", "program": "our DFT code", "known_error": "In our tests on 61 crystals, our DFT code and VASP agreed within 0.05 eV on a centre and 1 point on a share nine times in ten, but another choice of orbitals often changes a share by 10 to 60% of itself, and typically moves a centre by 0.1 eV, or by 0.3 for an early metal's d and 0.7 for a metal's p."}, "notes": ["Our DFT code projects the states on free atoms' orbitals, made orthogonal by Löwdin's method, and our own script averages over energy, so counts and shares are approximate.", "A shell's centre is the mean energy of the middle 80% of its filled states, over all its element's atoms, and its marks are the means around their 10% and 90% points. Its count includes its share of the bonds, so a formally empty shell has one too.", "Energies are from the Fermi level, and states are counted down to −12 eV. A shell may have gaps between its marks, so its centre is a mean and needn't be a level. Weight in a distant band can pull a mark far out, and the centre too.", "Densities of states are of both spins, and are converged to about 5%, except beside narrow peaks and in dips. Those at the Fermi level are averaged over about 0.1 eV, so beside a steep edge they take in its tail.", "The rest of the states lies in shells that aren't named, such as most elements' outer s, or in no orbital, as between the atoms. Most metals' empty p shells aren't projected on, so their neighbours' counts and shares take in part of that weight.", "The empty d shell of Ca is projected on for the shares, and not for the counts.", "The d shell of Ca is wide enough to take in part of the neighbours' states, so its weight at the Fermi level can be too high."], "values": {"filled_shells": {"Cu 3d": {"electrons_per_atom": 9.9, "centre_eV": -2.83, "lower_mark_eV": -3.0, "upper_mark_eV": -2.7}}, "states_at_the_fermi_level_per_eV_per_atom": 1.09, "mean_states_per_eV_per_atom_in_ranges_from_the_fermi_level": {"−1.5 to 0 eV": 0.64, "−0.3 to 0 eV": 0.97, "0 to 0.3 eV": 1.04, "0 to 1.5 eV": 0.99}, "shares_at_the_fermi_level_percent": {"Ca 3d": 64, "the rest": 36}, "states_at_the_fermi_level_per_eV_per_atom_of_its_element": {"Ca 3d": 0.96, "Cu 3d": 0.052}}, "structure": {"cell": {"a": 19.217, "b": 5.778, "c": 7.294, "beta": 109.39}, "sites": [["Ca", "4i", 0.0929, 0, 0.4195], ["Ca", "4i", 0.1431, 0, 0.9528], ["Ca", "4i", 0.2948, 0, 0.7183], ["Ca", "4i", 0.4847, 0, 0.2189], ["Mg", "4i", 0.3187, 0, 0.2805], ["Cu", "2a", 0, 0, 0]], "relaxed_in": "r²SCAN", "starting_structure": "a calculated one from the Alexandria database"}, "ground_state": {"method": "r²SCAN", "program": "our DFT code", "energy_above_hull_meV_per_atom": 62, "magnetic_order": "none"}, "notes_on_the_results": {"notes": ["Within 1.5 eV of the Fermi level the density of states, per eV and atom and averaged over about 0.1 eV, is highest (1.15) at +1.45 eV. Within 1.5 eV of the Fermi level it is lowest (0.40) at −1.45 eV."]}, "run_times": {"this_property": ["Our DFT code, r²SCAN single point with density of states, 2 runs (11 atoms, 245 k-points, 1,440-point k-mesh for the density of states): 73 s to 1.7 min each on 16 vCPUs (AMD EPYC).", "Of these, the runs added for the analysis of the shells (methods run: r²SCAN) used 19 vCPU-minutes.", "Of these, the runs added for the analysis of the Fermi level (methods run: r²SCAN) used 27 vCPU-minutes.", "A calculation may also rest on runs that weren't added for it."]}}